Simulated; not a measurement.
{"formula": "La2Zr2O5Se2", "space_group": "I4/mmm", "property": "lattice thermal conductivity", "of": {"temperature_K": 300}, "method": {"name": "the phonons' Boltzmann equation with three-phonon, four-phonon and isotope scattering, and wave-like tunnelling between branches, on forces from r²SCAN", "program": "The DFT code, phono3py 4.13 and FourPhonon 1.3, with our own scripts for the force constants", "known_error": "In our test of r²SCAN near 300 K on 44 crystals that are bonded in three dimensions, it lay typically 13% above single crystals' measured values and 50% above polycrystals', and one in ten was off by a factor of 2."}, "notes": ["The crystal is taken as perfectly ordered, and any mixing of its elements on one kind of site, as in a solid solution, would usually lower the conductivity, and greatly if their masses differ widely.", "The conductivity is a mean over directions, for the perfect lattice as it is at 0 K, whether or not that survives to this temperature.", "The force constants were fitted to the forces in 80 randomly displaced supercells, with Born charges found by perturbation theory with r²SCAN.", "The strongest bonds set the cubic forces' share, which says little of a loosely held atom.", "The carriers' medians are weighted by the heat that each mode carries, and that of the free path needn't be the product of the other two. These medians follow whichever modes still carry the heat, so more scattering can raise them.", "The carriers' speed along a direction is only its part that way, and the figures that name no direction are of the mean.", "Branches are counted from the lowest at each wavevector.", "The phonons' mesh has 726 wavevectors, and a listed mode's share of the heat is that of all its equivalent wavevectors together. The modes nearest Γ also stand for the longer waves that the mesh misses, so their shares, and those of the lowest frequencies, depend on the mesh.", "Tunnelling between branches is in the conductivity, and is left out of the shares of the heat and of the medians.", "Wavevectors q are in the reciprocal axes of the conventional cell.", "The remaining notes are on the crystal's structure and ground state.", "The gap in r²SCAN is typically 20 to 30% too narrow, by our tests."], "caution": "Some of these results are doubtful; see the notes after them.", "structure": {"cell": {"a": 4.078, "c": 24.887}, "sites": [["La", "4e", 0, 0, 0.3352], ["Zr", "4e", 0, 0, 0.0783], ["O", "2a", 0, 0, 0], ["O", "8g", 0, 0.5, 0.0995], ["Se", "4e", 0, 0, 0.2041]], "relaxed_in": "r²SCAN", "starting_structure": "a calculated one from the Alexandria database"}, "values": {"conductivity_W_per_m_K": 6.8, "conductivity_by_axis_W_per_m_K": {"a": 8.8, "b": 8.8, "c": 2.9}, "isotopically_pure_conductivity_W_per_m_K": 6.9, "conductivity_in_100_nm_grains_W_per_m_K": 4.5, "conductivity_by_axis_within_one_100_nm_grain_W_per_m_K": {"a": 5.9, "b": 5.9, "c": 1.5}, "frequency_below_which_heat_is_carried_in_100_nm_grains_cm-1": {"50%": 84, "90%": 294}, "percent_of_heat_by_the_lowest_three_branches_in_100_nm_grains": 42, "lattice_thermal_diffusivity_mm2_per_s": 3.6, "isochoric_heat_capacity_MJ_per_m3_K": 1.88, "heat_carriers": {"median_free_path_nm": 41, "median_speed_km_per_s": 2.7, "median_lifetime_ps": 12, "percent_of_heat_capacity_that_carries_half_the_heat": 1.5}, "heat_carriers_along_the_best_direction": {"median_speed_km_per_s": 2.2, "median_lifetime_ps": 11, "percent_of_heat_capacity_that_carries_half_the_heat": 1.1}, "heat_carriers_along_the_worst_direction": {"median_speed_km_per_s": 1.9, "median_lifetime_ps": 30, "percent_of_heat_capacity_that_carries_half_the_heat": 0.12}, "frequency_below_which_heat_is_carried_cm-1": {"50%": 61, "90%": 238}, "percent_of_heat_by_frequency_cm-1": {"0 to 50": 39, "50 to 100": 35, "100 to 150": 9, "150 to 200": 6, "200 to 250": 2, "250 to 300": 3, "300 to 350": 2, "over 350": 4}, "percent_of_heat_by_branch": {"1": 18, "2": 22, "3": 17, "4": 11, "5": 8, "6": 4, "7 to 33": 21}, "modes_that_carry_the_most_heat": [{"branch": 3, "at": "q = (1/11, 0, 1/3)", "equivalent_wavevectors": 8, "frequency_cm-1": 48, "speed_km_per_s": 5.4, "lifetime_ps": 26, "percent_of_heat": 4.4}, {"branch": 1, "at": "q = (1/11, 0, 0)", "equivalent_wavevectors": 4, "frequency_cm-1": 20, "speed_km_per_s": 2.8, "lifetime_ps": 130, "percent_of_heat": 3.8}, {"branch": 3, "at": "q = (1/11, 0, 0)", "equivalent_wavevectors": 4, "frequency_cm-1": 45, "speed_km_per_s": 5.7, "lifetime_ps": 32, "percent_of_heat": 3.8}, {"branch": 2, "at": "q = (1/11, 0, 1/3)", "equivalent_wavevectors": 8, "frequency_cm-1": 31, "speed_km_per_s": 3.6, "lifetime_ps": 38, "percent_of_heat": 2.8}, {"branch": 2, "at": "q = (1/11, 1/11, 1/3)", "equivalent_wavevectors": 8, "frequency_cm-1": 38, "speed_km_per_s": 3.1, "lifetime_ps": 49, "percent_of_heat": 2.5}, {"branch": 1, "at": "q = (0, 0, 1/3)", "equivalent_wavevectors": 2, "frequency_cm-1": 11, "speed_km_per_s": 2.4, "lifetime_ps": 480, "percent_of_heat": 2.4}, {"branch": 2, "at": "q = (0, 0, 1/3)", "equivalent_wavevectors": 2, "frequency_cm-1": 11, "speed_km_per_s": 2.4, "lifetime_ps": 480, "percent_of_heat": 2.4}, {"branch": 2, "at": "q = (1/11, 0, 0)", "equivalent_wavevectors": 4, "frequency_cm-1": 29, "speed_km_per_s": 3.7, "lifetime_ps": 37, "percent_of_heat": 1.9}], "heat_capacity_weighted_anharmonic_linewidth_percent_of_frequency": 2.1, "cubic_forces_at_classical_thermal_displacements_percent_of_harmonic": 15, "four_phonon_percent_of_heat_carrying_phonons_scattering": 8, "tunnelling_percent_of_conductivity": 4}, "ground_state": {"method": "r²SCAN", "program": "dft", "energy_above_hull_meV_per_atom": 15, "magnetic_order": "none"}, "notes_on_the_results": {"notes": ["The conductivity would be 10% higher without four-phonon scattering, and 1% lower in the relaxation-time approximation.", "Our own correction for the longest sound waves, which phono3py's mesh samples poorly, gives 11% of the conductivity.", "The grains' walls are taken to scatter every phonon. The conductivity in grains includes 0.27 W/(m K) of tunnelling, which was calculated again with the walls' scattering added to the modes' widths. The values by axis within one grain include tunnelling.", "Tunnelling isn't calculated again for the mean values without four-phonon scattering and with one isotope of each element, but is held at 0.27 W/(m K).", "By the fitted force constants, the lowest optical mode at Γ is 48 cm⁻¹, moving the atoms mostly perpendicular to c, with 46% of its kinetic energy on La, 27% on Zr and 17% on Se; and the lowest mode of the waves that double the cell, at the zone-boundary point q = (0, 0, 1), is 26 cm⁻¹, moving the atoms mostly perpendicular to c, with 43% of its kinetic energy on La, 26% on Se and 22% on Zr. Under 40 cm⁻¹ the fit can be off by tens of cm⁻¹, and can hide a weak instability. A mode can be low because its atoms are heavy, so these shares needn't show which atom is held most loosely.", "A separate calculation of its harmonic spectrum, by frozen waves, found no imaginary mode at its own wavevectors."]}, "run_times": {"this_property": ["Drawing of randomly displaced supercells: 1 s on 4 vCPUs (AMD EPYC).", "r²SCAN single point, 82 runs: from 7 s (33 atoms, 3 k-points) to 34 s (55 atoms, 4 k-points) on 4 vCPUs (AMD EPYC), summing to 26 min.", "r²SCAN single point, 2 runs (55 atoms, 2×2×2 k-mesh): 13 to 14 s each on 16 vCPUs (AMD EPYC).", "r²SCAN DFPT permittivity and Born charges with their ground state (11 atoms, 100 k-points, further k-points of its own for the field's response): 17 s on 16 vCPUs (AMD EPYC).", "phono3py and FourPhonon, phonon Boltzmann transport with three-phonon scattering and randomly sampled four-phonon processes, after a fit of force constants to given forces (11 atoms, 726 three-phonon q-points): 3.1 min on 16 vCPUs (AMD EPYC).", "Together these used 2.8 vCPU-hours."]}}